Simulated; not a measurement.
{"formula": "C15H16ClNO2S", "space_group": "P-1", "property": "Bader charges", "method": {"name": "r²SCAN+rVV10, with Bader's analysis of the density", "program": "our DFT code", "known_error": "In our tests on over 100 crystals, our DFT code's and VASP's mean charges of an element differed by 0.01 e in the median, and by about 0.3 e at most, in perchlorates, where our DFT code's match a calculation with all the electrons."}, "notes": ["Sites are numbered by element in the order of the structure's list, and are given only where an element's atoms differ by 0.05 e or more.", "A Bader charge is not an oxidation state: in a salt it's usually smaller, and in an alloy it also counts how the atoms share the space.", "Our own script averages the atoms' charges, and gives any maximum of the density on a bond between two like atoms of a non-metal or metalloid to those atoms.", "The remaining notes are on the crystal's structure and ground state.", "In a crystal of molecules, the gap in r²SCAN+rVV10 was typically 35 to 45% narrower than by G₀W₀ in our tests."], "values": {"mean_charges_e": {"C": 0.0, "H": 0.08, "O": -1.39, "N": -1.39, "S": 3.14, "Cl": -0.23}, "charges_of_unlike_sites_e": {"C1": -0.05, "C2": 0.0, "C3": -0.01, "C4": 0.32, "C5": -0.01, "C6": -0.06, "C7": 0.0, "C8": -0.04, "C9": 0.02, "C10": 0.02, "C11": -0.03, "C12": 0.02, "C13": -0.2, "C14": -0.02, "C15": 0.04, "H1": 0.05, "H2": 0.04, "H3": 0.07, "H4": 0.03, "H5": 0.05, "H6": 0.04, "H7": 0.05, "H8": 0.1, "H9": 0.02, "H10": 0.05, "H11": 0.08, "H12": 0.48, "H13": 0.05, "H14": 0.1, "H15": 0.03, "H16": 0.02}, "mean_basin_volumes_Å3": {"C": 10.1, "H": 6.0, "O": 16.9, "N": 13.2, "S": 5.7, "Cl": 31.2}}, "structure": {"cell": {"a": 8.086, "b": 8.218, "c": 10.811, "alpha": 90, "beta": 94.96, "gamma": 110.33}, "sites": [["C", "2i", 0.0106, 0.3809, 0.2908], ["C", "2i", 0.0811, 0.3441, 0.6213], ["C", "2i", 0.1112, 0.7905, 0.0695], ["C", "2i", 0.0969, 0.6682, 0.382], ["C", "2i", 0.1344, 0.2061, 0.5645], ["C", "2i", 0.1648, 0.6295, 0.719], ["C", "2i", 0.1447, 0.5293, 0.3422], ["C", "2i", 0.2104, 0.4941, 0.6741], ["C", "2i", 0.3027, 0.8202, 0.1066], ["C", "2i", 0.332, 0.1303, 0.8413], ["C", "2i", 0.3321, 0.5321, 0.3552], ["C", "2i", 0.3928, 0.7545, 0.027], ["C", "2i", 0.4009, 0.9098, 0.2152], ["C", "2i", 0.4204, 0.0682, 0.7593], ["C", "2i", 0.4287, 0.2199, 0.948], ["H", "2i", 0.0262, 0.7266, 0.1412], ["H", "2i", 0.0741, 0.1754, 0.4692], ["H", "2i", 0.0459, 0.2724, 0.2601], ["H", "2i", 0.0679, 0.7097, -0.0154], ["H", "2i", 0.0907, 0.9134, 0.0527], ["H", "2i", 0.091, 0.0852, 0.6138], ["H", "2i", 0.2678, 0.7457, 0.7581], ["H", "2i", 0.1928, 0.1119, 0.822], ["H", "2i", 0.2776, 0.2499, 0.563], ["H", "2i", 0.3486, 0.5061, 0.6777], ["H", "2i", 0.3213, 0.6807, 0.9442], ["H", "2i", 0.3346, 0.8169, 0.485], ["H", "2i", 0.3324, 0.3995, 0.3582], ["H", "2i", 0.3501, 0.0031, 0.6732], ["H", "2i", 0.4037, 0.5932, 0.2765], ["H", "2i", 0.4074, 0.6022, 0.4395], ["O", "2i", 0.154, 0.0237, 0.2755], ["O", "2i", 0.4429, 0.122, 0.4041], ["N", "2i", 0.2304, 0.8277, 0.4294], ["S", "2i", 0.3035, 0.9866, 0.3323], ["Cl", "2i", 0.3269, 0.3031, 0.0533]], "relaxed_in": "r²SCAN+rVV10", "starting_structure": "a measured one from the Crystallography Open Database"}, "ground_state": {"method": "r²SCAN+rVV10", "program": "our DFT code", "energy_above_hull_meV_per_atom": 207, "magnetic_order": "none"}, "notes_on_the_results": {"notes": ["The remaining notes are on the crystal's structure and ground state.", "Its volume ends 8% smaller than in the measured structure from which it began. The calculation leaves out thermal and zero-point expansion."]}, "run_times": {"this_property": ["Our DFT code, r²SCAN+rVV10 single point with Bader charges (72 atoms, 60 k-points): 51 s on 16 vCPUs (AMD EPYC)."]}}